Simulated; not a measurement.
{"formula": "Ni2ZnGe", "space_group": "P4/mmm", "property": "Bader charges", "method": {"name": "r²SCAN, with Bader's analysis of the density", "program": "our DFT code", "known_error": "In our tests on over 100 crystals, our DFT code's and VASP's mean charges of an element differed by 0.01 e in the median, and by about 0.3 e at most, in perchlorates, where our DFT code's match a calculation with all the electrons."}, "notes": ["A Bader charge is not an oxidation state: in a salt it's usually smaller, and in an alloy it also counts how the atoms share the space.", "Our own script averages the atoms' charges, and gives any maximum of the density on a bond between two like atoms of a non-metal or metalloid to those atoms.", "Electrons between the atoms, as in an electride, count as an atom's unless the density has a maximum there."], "caution": "The crystal's structure or ground state is in some doubt; see the notes after the results.", "values": {"mean_charges_e": {"Ni": -0.18, "Zn": 0.36, "Ge": 0.01}, "mean_basin_volumes_Å3": {"Ni": 11.5, "Zn": 10.7, "Ge": 13.7}}, "structure": {"cell": {"a": 3.99, "c": 2.977}, "sites": [["Ni", "2e", 0, 0.5, 0.5], ["Zn", "1a", 0, 0, 0], ["Ge", "1c", 0.5, 0.5, 0]], "relaxed_in": "r²SCAN", "starting_structure": "a calculated one from the Alexandria database"}, "ground_state": {"method": "r²SCAN", "program": "our DFT code", "energy_above_hull_meV_per_atom": 64, "magnetic_order": "none"}, "notes_on_the_results": {"notes": ["The remaining notes are on the crystal's structure and ground state.", "Another structure of this formula, one from the Materials Project in space group Fm-3m, lies 15 meV per atom below the crystal."]}, "run_times": {"this_property": ["Our DFT code, r²SCAN single point with Bader charges (4 atoms, 4,320 k-points): 32 s on 4 vCPUs (Intel Xeon)."]}}